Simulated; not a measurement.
{"material": "amorphous Al₃₂Si₂₅Ti₂₃Hf₂₀ oxide", "family": "amorphous high-κ oxides", "design": {"base": "Al", "second": "Si", "second_percent": 25, "third": "Hf", "third_percent": 20, "fourth": "Ti", "fourth_percent": 23, "nitrogen": 0}, "nominal_atomic_percent": {"Al": 11.27, "Hf": 7.04, "O": 64.79, "Si": 8.8, "Ti": 8.1}, "method": "One cell of this glass, which learned potentials quenched from the melt and DFT then relaxed. One cell's values scatter about the glass's. Springs kept the hot anions from pairing. So fast a quench leaves more disorder than a real glass has, and the composition may really crystallise or unmix. VASP then calculated the cells in r²SCAN+rVV10 at one k-point, without spin. A cell counts as relaxed if no force is over 0.15 eV/Å. A learned potential proposes how the ions follow a strain or a field, and directions in which it slides are pinned. That can leave one cell's modulus a fifth too high. The moduli are Voigt's averages, an upper bound. Neighbours are counted within 1.32 times the cation's usual distance to its three nearest anions, and their means are over the cations. The mean bond length averages each kind of bond's median. The formation energy is from the elements' crystals and molecules, whose runs had their own cutoff and k-meshes, with no correction. The electrons' responses are plain r²SCAN's. The spectrum is of independent electrons on a finer mesh, with the empty bands raised by HSE06's shift. Tauc's line is fitted where α is 30,000 to 200,000 per cm, and no gap is given where it ends well below the cells' lowest transitions. The index is at 633 nm, from ε∞ in a finite field, with that spectrum's dispersion.", "check_against_measurements": {"summary": "Against measurements on dense films and bulk glasses of oxides and oxynitrides, this method's mean error, and its root-mean-square error in a change, were: density 1% low and 5% (45 cases); Young's modulus 18% low and 21% (29 cases); index 1% high and 3% (34 cases); dielectric constant κ 3% low and 37% (76 cases); Tauc gap 13% low and 23% (31 cases, and 1 with no value). Over amorphous materials of all sorts, they were 1% high and 2% for 50 bond lengths, and 1% high and 13% for 53 coordination numbers. No formation energy or thermal conductivity was compared.", "properties": {"density": {"bar": "met", "least_change_taken_as_resolved": "12%"}, "Young's modulus": {"bar": "missed, with an error in a change of 21% (23% among films), against a bar of 11% and 64% for predicting no change", "least_change_taken_as_resolved": "26%"}, "refractive index": {"bar": "missed, with an error in a change of 4.1% among films, against a bar of 3.5% and 19% for predicting no change", "least_change_taken_as_resolved": "7%"}, "dielectric constant κ": {"bar": "missed, with an error in a change of 37% (45% among films), against a bar of 15% and 90% for predicting no change", "least_change_taken_as_resolved": "57%"}, "Tauc gap": {"bar": "missed, with an error in a change of 23%, against a bar of 9% and 39% for predicting no change", "least_change_taken_as_resolved": "26%"}, "mean bond length": {"bar": "missed, with an error in a change of 2.7% among films, against a bar of 2% and 22% for predicting no change", "least_change_taken_as_resolved": "4%"}, "mean coordination number": {"bar": "missed, with an error in a change of 13% (15% among films), against a bar of 10% and 69% for predicting no change", "least_change_taken_as_resolved": "17%"}}}, "atoms_in_the_cell": {"Al": 12, "Hf": 7, "O": 66, "Si": 9, "Ti": 8}, "density_g_per_cm3": 4.329, "youngs_modulus_gpa": 107.181, "mean_coordination": 4.806, "mean_bond_length_angstrom": 1.859, "formation_energy_ev_per_atom": -3.239, "bulk_modulus_gpa": 80.99, "shear_modulus_gpa": 41.886, "failures": [], "structure_from_the_learned_potential": {"cubic_cell_side_angstrom": 10.792, "positions_angstrom": {"Al": [[1.756, 0.158, 8.124], [0.902, 2.434, 9.32], [4.692, 6.506, 7.857], [9.976, 0.056, 9.276], [0.566, 6.93, 1.837], [6.413, 3.546, 0.856], [6.576, 3.735, 4.044], [1.212, 8.468, 10.09], [8.657, 6.334, 3.565], [8.089, 9.084, 7.31], [4.574, 7.763, 4.999], [7.005, 9.555, 10.288]], "Hf": [[4.567, 2.434, 8.923], [4.276, 2.163, 2.467], [4.962, 9.807, 7.599], [7.484, 6.054, 9.742], [8.862, 8.35, 1.124], [7.836, 1.043, 2.145], [5.793, 6.134, 2.488]], "O": [[7.622, 9.002, 5.612], [10.332, 3.564, 9.828], [9.288, 9.304, 2.953], [6.772, 9.445, 8.453], [3.178, 9.77, 8.381], [1.496, 4.0, 6.185], [1.631, 4.057, 8.788], [8.698, 3.303, 6.451], [1.998, 3.986, 3.6], [5.501, 4.024, 2.534], [7.444, 7.545, 2.777], [3.218, 1.045, 3.742], [6.241, 5.66, 8.092], [0.147, 8.328, 0.743], [0.658, 2.912, 1.604], [7.305, 7.826, 10.704], [8.901, 9.758, 10.226], [7.403, 10.092, 1.288], [3.871, 0.801, 0.977], [8.115, 2.715, 0.533], [4.549, 7.135, 1.296], [2.517, 1.36, 9.384], [9.972, 1.533, 5.35], [4.962, 0.039, 5.83], [8.731, 1.585, 8.971], [8.631, 7.476, 7.669], [2.327, 0.56, 6.497], [9.17, 6.566, 5.183], [5.181, 9.388, 10.663], [5.217, 3.427, 10.398], [0.715, 9.832, 9.125], [0.989, 10.073, 4.54], [3.147, 3.399, 1.424], [5.493, 8.848, 3.981], [1.255, 6.182, 4.751], [2.827, 8.814, 0.037], [4.73, 6.307, 4.116], [4.988, 7.893, 6.744], [7.991, 4.137, 9.081], [7.451, 5.151, 3.405], [1.205, 6.838, 9.49], [0.049, 1.216, 10.554], [9.863, 0.932, 2.262], [6.981, 0.234, 3.845], [9.448, 6.195, 10.131], [3.238, 5.741, 7.319], [1.403, 5.485, 1.461], [10.398, 5.66, 7.458], [5.042, 0.502, 9.141], [6.125, 1.874, 1.658], [7.378, 0.949, 6.27], [9.691, 6.62, 2.193], [6.148, 2.638, 7.775], [5.55, 2.222, 4.407], [3.013, 8.652, 5.182], [4.549, 7.21, 9.426], [9.295, 10.33, 7.559], [1.321, 0.148, 1.796], [6.365, 4.402, 5.653], [6.813, 5.29, 0.646], [8.114, 2.692, 3.824], [0.143, 8.046, 6.353], [10.324, 4.104, 4.417], [1.054, 8.122, 3.065], [0.274, 1.311, 8.056], [3.605, 3.158, 7.39]], "Si": [[1.064, 4.572, 4.774], [8.804, 2.961, 9.847], [9.761, 6.91, 6.636], [4.29, 7.994, 10.784], [2.52, 4.308, 7.401], [0.334, 1.365, 1.342], [9.295, 2.957, 4.931], [6.201, 0.937, 5.158], [1.797, 4.019, 1.983]], "Ti": [[7.006, 4.055, 7.227], [7.225, 9.115, 3.907], [2.822, 10.678, 5.004], [9.103, 1.282, 6.961], [0.263, 9.891, 2.905], [1.291, 7.98, 4.953], [3.658, 10.658, 10.347], [0.089, 5.489, 9.207]]}}, "structure_relaxed_by_dft": {"cubic_cell_side_angstrom": 10.779, "positions_angstrom": {"Al": [[1.756, 0.159, 8.115], [0.905, 2.439, 9.304], [4.689, 6.503, 7.838], [9.956, 0.057, 9.277], [0.568, 6.926, 1.837], [6.404, 3.544, 0.858], [6.561, 3.728, 4.038], [1.21, 8.462, 10.075], [8.646, 6.315, 3.56], [8.071, 9.072, 7.306], [4.572, 7.757, 4.991], [6.993, 9.548, 10.291]], "Hf": [[4.57, 2.432, 8.901], [4.268, 2.171, 2.479], [4.958, 9.793, 7.6], [7.471, 6.055, 9.728], [8.851, 8.348, 1.128], [7.818, 1.049, 2.154], [5.798, 6.129, 2.475]], "O": [[7.611, 8.99, 5.61], [10.322, 3.563, 9.818], [9.276, 9.299, 2.958], [6.766, 9.435, 8.456], [3.174, 9.769, 8.385], [1.488, 3.99, 6.174], [1.634, 4.053, 8.773], [8.699, 3.3, 6.436], [2.017, 3.962, 3.587], [5.477, 4.025, 2.535], [7.434, 7.529, 2.778], [3.219, 1.03, 3.745], [6.238, 5.662, 8.078], [0.147, 8.323, 0.74], [0.649, 2.914, 1.598], [7.286, 7.816, 10.704], [8.887, 9.752, 10.231], [7.376, 10.075, 1.304], [3.876, 0.796, 0.991], [8.106, 2.712, 0.54], [4.54, 7.129, 1.295], [2.514, 1.371, 9.377], [9.967, 1.525, 5.336], [4.966, 0.033, 5.84], [8.718, 1.582, 8.964], [8.609, 7.459, 7.667], [2.323, 0.564, 6.491], [9.147, 6.534, 5.185], [5.173, 9.377, 10.643], [5.228, 3.431, 10.368], [0.709, 9.827, 9.118], [0.98, 10.054, 4.539], [3.144, 3.38, 1.394], [5.467, 8.861, 3.968], [1.247, 6.168, 4.729], [2.819, 8.808, 0.038], [4.742, 6.3, 4.113], [4.99, 7.889, 6.734], [7.976, 4.139, 9.078], [7.45, 5.127, 3.39], [1.218, 6.833, 9.481], [0.042, 1.214, 10.533], [9.842, 0.923, 2.245], [6.978, 0.229, 3.852], [9.437, 6.196, 10.119], [3.235, 5.738, 7.302], [1.406, 5.483, 1.459], [10.388, 5.646, 7.458], [5.045, 0.504, 9.131], [6.113, 1.882, 1.661], [7.385, 0.943, 6.269], [9.685, 6.623, 2.2], [6.155, 2.636, 7.747], [5.546, 2.217, 4.41], [3.01, 8.637, 5.178], [4.541, 7.207, 9.406], [9.28, 10.313, 7.566], [1.321, 0.156, 1.796], [6.352, 4.402, 5.641], [6.811, 5.285, 0.651], [8.098, 2.674, 3.818], [0.127, 8.039, 6.341], [10.318, 4.09, 4.389], [1.068, 8.116, 3.059], [0.271, 1.313, 8.039], [3.606, 3.148, 7.362]], "Si": [[1.072, 4.556, 4.753], [8.792, 2.962, 9.842], [9.743, 6.893, 6.632], [4.28, 7.985, 10.768], [2.52, 4.302, 7.383], [0.326, 1.367, 1.333], [9.287, 2.951, 4.917], [6.2, 0.931, 5.165], [1.801, 4.012, 1.966]], "Ti": [[7.004, 4.065, 7.21], [7.204, 9.101, 3.902], [2.805, 10.654, 5.0], [9.115, 1.272, 6.955], [0.264, 9.88, 2.899], [1.287, 7.967, 4.947], [3.654, 10.653, 10.346], [0.092, 5.489, 9.208]]}}, "run_times": ["melt and quench on the learned potential PET-MAD-S 1.6 (with VASP's single points, to correct its pressure), 6 runs (97 to 102 atoms): 6,114 to 6,402 s each on 4 vCPUs (AMD EPYC).", "r²SCAN+rVV10 relaxation in VASP, 6 runs (97 to 102 atoms): 219 to 1,001 s each on 16 vCPUs (AMD EPYC, Intel Xeon).", "r²SCAN response to a field in VASP, 4 runs (97 to 102 atoms): 712 to 1,243 s each on 16 vCPUs (AMD EPYC, Intel Xeon).", "r²SCAN+rVV10 force constants in VASP, 4 runs (97 to 102 atoms): 436 to 1,243 s each on 16 vCPUs (AMD EPYC, Intel Xeon).", "r²SCAN+rVV10 elastic constants in VASP, 6 runs (97 to 102 atoms): 667 to 1,368 s each on 16 vCPUs (AMD EPYC, Intel Xeon).", "HSE06 levels in VASP, 4 runs (97 to 102 atoms): 161 to 244 s each on 16 vCPUs (AMD EPYC, Intel Xeon).", "r²SCAN optical spectrum in VASP, 4 runs (97 to 102 atoms): 532 to 735 s each on 16 vCPUs (AMD EPYC, Intel Xeon).", "r²SCAN response to a field in VASP (again, by damped steps, as the Born charges had missed their sum rule) (102 atoms): 2,551 s on 16 vCPUs (AMD EPYC)."]}